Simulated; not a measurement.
{"formula": "NaIn2PuBr6", "space_group": "R3", "property": "magnetic ground state among collinear orders", "method": {"name": "r²SCAN+U (U = 1 eV on Pu)", "program": "dft", "known_error": "Our tests don't give its error for the magnetic order of a compound of Np or Pu, and it can choose the wrong order, or give one to a crystal that really has none."}, "notes": ["The moments are spins alone, and a site's is that within a sphere whose radius is about 0.4 of its atom's shortest bond.", "The values with spin–orbit coupling rest on a further run, with no atom moved and the spins started along c. All the others leave it out. A small change in an actinide's spin doesn't show that the coupling matters little.", "The moments on plutonium are the spins alone, without the orbital moment, which opposes the spin and is usually as large or larger. The real moments on plutonium, and their order, may be quite different, or they may vanish. With five 5f electrons plutonium's real moment is about 1 μB at most, and with six it is zero, so a larger spin here doesn't mean a larger real moment."], "caution": "Some of these results are doubtful; see the notes after them.", "values": {"magnetic_order": "ferromagnetic", "kind_of_order_is_decided_in_this_method": false, "net_moment_μB_per_formula_unit": 5.0, "magnetisation_T": 0.16, "site_moments_μB": {"Pu": 4.8}, "with_spin_orbit": {"sizes_of_spin_moments_μB": {"Pu": 4.64}, "net_spin_moment_μB_per_formula_unit": 4.86}, "without_it_on_the_same_k_points": {"sizes_of_spin_moments_μB": {"Pu": 4.8}, "net_spin_moment_μB_per_formula_unit": 5.0}}, "structure": {"cell": {"a": 7.975, "c": 19.555}, "sites": [["Na", "3a", 0, 0, 0], ["In", "3a", 0, 0, 0.2144], ["In", "3a", 0, 0, 0.719], ["Pu", "3a", 0, 0, 0.5046], ["Br", "9b", 0.0084, 0.4182, 0.7621], ["Br", "9b", 0.0241, 0.6066, 0.2634]], "relaxed_in": "r²SCAN+U (U = 1 eV on Pu)", "starting_structure": "a calculated one from the Alexandria database"}, "ground_state": {"method": "r²SCAN+U", "program": "dft", "energy_above_hull_meV_per_atom": 13}, "notes_on_the_results": {"notes": ["The magnetic order is undecided, since the lowest states are too close to rank with confidence. One of them has opposed spins and no net moment, and the values are for another. The spins lie 8.0 Å or more apart and hardly couple, so they would be paramagnetic at all but the lowest temperatures.", "This is the lowest state found from 11 collinear starts. With the full k-points, and relaxed only where that promised a gain, the best other state, in which the share of Pu–Pu pairs that are opposed is 1/6 at 7.97 Å, lies within 0.1 meV per Pu of it.", "An order of the f orbitals strains the crystal by up to 0.2% and shifts atoms by up to 0.02 Å, which is averaged out in the structure that is given. Before that averaging, Pu has 6 Br (2 at 2.86, 3 at 2.89 and 1 at 2.91 Å).", "The electrons with a U may settle in several states, and this is the lowest that a search found in this cell. The orbitals with a U have less symmetry than the starting structure, and the atoms were free to follow. A run that starts from free atoms' orbitals, with high parallel spins, ends instead in another insulating state. That lies 6 meV per atom above the lowest state that a search of the orbitals finds, with both on a starting guess that a learned potential had relaxed and DFT hadn't."]}}